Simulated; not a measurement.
{"formula": "Y4AsP3", "space_group": "Cmmm", "property": "optical response and colour of a metal", "method": {"name": "r²SCAN", "program": "dft", "known_error": "In our tests on 21 metals, its reflectance near 633 nm missed the measured one by 4 percentage points in the median, but by 19 to 28 in copper, TiN and AuAl₂, and in an earlier test by 38 in VN."}, "notes": ["The spectrum is that of independent particles, without local fields or spin–orbit coupling. The free electrons' damping isn't calculated, but taken as 0.1 eV. The transitions between bands are smeared by 0.1 eV, and their lifetimes, which would smooth peaks and dips, are left out.", "A reflectance is a flat surface's at normal incidence, and the colour is that of its mirror reflection in daylight. They and ε are means over polarisations. The film is free-standing and has that mean ε, and the sunlight is AM1.5G. The sphere is far smaller than the wavelength, and a value for a range is a mean over photon energy.", "The lowest plasmon is taken as the first energy at which ε₁ rises through zero with an ε₂ under 2, or under 5 if that zero is sharp. The strongest peak of energy loss can lie far higher. Over 8 eV ε₁ often grazes zero, so the plasmon can be many eV wide, and another zero could have counted. Its energy hasn't been tested against measurement."], "structure": {"cell": {"a": 8.088, "b": 11.437, "c": 4.043}, "sites": [["Y", "4g", 0.2461, 0, 0], ["Y", "4j", 0, 0.2481, 0.5], ["As", "2c", 0.5, 0, 0.5], ["P", "2d", 0, 0, 0.5], ["P", "4e", 0.25, 0.25, 0]], "relaxed_in": "r²SCAN", "starting_structure": "a calculated one from the Alexandria database"}, "values": {"unscreened_plasma_energy_of_free_electrons_eV": 1.64, "polarisation_of_plasmon_and_onset": "none, as they are those of the mean ε", "lowest_plasmon_eV": 10.94, "interband_onset_eV": null, "reflectance_percent": {"450 nm": 34, "550 nm": 35, "633 nm": 37, "650 nm": 37}, "permittivity_at_633_nm": {"ε1": 7.9, "ε2": 10}, "interband_ε2": {"0.5 eV": 0.61, "0.75 eV": 0.63, "1 eV": 7.1, "1.25 eV": 10, "1.5 eV": 11, "2 eV": 10, "3 eV": 8.9, "5 eV": 8.7}, "colour_CIELAB": {"L*": 66, "a*": 2, "b*": 1, "C*": 2}, "sunlight_absorbed_by_an_opaque_piece_percent": 63, "daylight_through_a_10_nm_film_percent": 41, "width_of_hyperbolic_range_eV": 0.0, "absorption_of_a_small_sphere_in_water_um2_per_um3": {"400 to 700 nm": 12, "700 to 1350 nm": 4.0}, "mean_interband_ε2_from_800_to_2500_nm": 6.1}, "ground_state": {"method": "r²SCAN", "program": "dft", "energy_above_hull_meV_per_atom": 4, "magnetic_order": "none"}, "notes_on_the_results": {"notes": ["The free electrons' plasma energy is 1.64 eV (1.6 along a, 1.7 along b and 1.6 along c). The mean ε₁ first rises through zero at 0.46 eV, but with an ε₂ of 3.6 that is too damped to count as a plasmon. With such a loss a zero counts only if its width is under a fifth of its energy, and this one's width is 0.10 eV, which depends on the assumed damping. The lowest zero that is sharp, or has little loss, is the plasmon at 10.94 eV.", "Up to 8 eV, the mean ε₂ of the transitions between bands has a local peak of 12 at 1.6 eV. It is already over 1 at 0.3 eV, the lowest energy that is looked at, so no onset is given. But it falls under 1 higher up. Counting only energies below 5 eV, it stays there longest from 0.44 eV, and that stretch ends at 0.78 eV. A clear window, in which it stays under 1 just above the plasmon, is looked for only where the plasmon lies under 5 eV.", "The absorption of a small sphere of it in water has no strong, clear peak between 0.5 and 5 eV, but rises to 43 μm² per μm³ by 5 eV. The sphere's plasmon needs ε₁ near −3.5 and a small ε₂."]}, "run_times": {"this_property": ["r²SCAN single point with independent-particle optics (8 atoms, 324 k-points, 112 bands, k·p interpolation between the k-points): 87 s on 4 vCPUs (AMD EPYC)."]}}